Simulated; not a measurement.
{"material": "amorphous Si₈₁Ca₁₉ oxynitride with 14% N", "nominal_atomic_percent": {"Ca": 7.06, "N": 8.8, "O": 54.05, "Si": 30.09}, "how_its_cells_were_made": "The learned potential PET-MAD-S 1.6 cooled 6 melts of about 99 atoms (starting temperature 4100 to 4400 K) at 91 to 98 K/ps, with its pressure corrected to DFT's, to 45% of their starting temperature, and then to 300 K in a few ps. VASP, in r²SCAN+rVV10 without spin, then relaxed each glass's atoms and volume at 0 K. Springs kept the hot anions from pairing. So fast a quench leaves more disorder than a real glass has, and the composition may really crystallise or unmix.", "cell": "Number 6 of 6. One cell's values scatter about the glass's.", "atoms_in_the_cell": {"Ca": 7, "N": 8, "O": 53, "Si": 29}, "structure": {"method": "A learned potential's quench, last relaxed in r²SCAN+rVV10 by our DFT code.", "cubic_cell_side_angstrom": 10.839, "positions_angstrom": {"Ca": [[4.09, 4.17, 9.49], [9.19, 8.91, 6.58], [3.97, 1.47, 6.55], [7.04, 7.02, 8.58], [0.82, 0.24, 8.0], [0.68, 6.05, 4.37], [6.2, 1.4, 0.91]], "N": [[9.57, 9.62, 0.46], [5.51, 0.58, 8.26], [6.19, 2.97, 9.67], [3.43, 0.96, 4.21], [3.8, 4.44, 7.09], [5.7, 7.21, 3.16], [7.8, 2.62, 4.02], [8.8, 4.11, 6.2]], "O": [[5.08, 10.4, 5.73], [4.78, 7.58, 0.8], [4.93, 9.75, 3.18], [6.89, 8.89, 4.81], [8.1, 2.99, 0.6], [5.51, 8.68, 9.38], [1.82, 1.82, 6.69], [2.27, 8.53, 7.45], [7.41, 5.38, 10.7], [0.66, 7.91, 1.22], [9.88, 4.43, 3.61], [2.84, 3.22, 2.91], [2.43, 0.55, 9.69], [3.82, 5.46, 2.23], [9.27, 7.15, 10.56], [6.57, 4.63, 2.63], [1.2, 4.41, 6.15], [7.33, 10.59, 10.09], [8.48, 0.79, 1.73], [10.63, 7.93, 4.72], [10.53, 2.48, 5.05], [7.73, 6.02, 4.6], [0.49, 8.16, 9.42], [8.64, 6.73, 7.02], [4.79, 7.96, 6.47], [2.59, 6.58, 5.75], [7.3, 9.38, 2.17], [2.53, 9.78, 0.94], [9.63, 1.24, 10.3], [8.0, 1.89, 7.83], [0.01, 10.28, 5.71], [10.51, 2.63, 1.67], [3.0, 9.15, 4.99], [10.53, 2.67, 7.66], [8.12, 6.67, 2.1], [1.81, 6.05, 8.18], [7.04, 9.05, 7.35], [1.19, 9.67, 3.18], [5.36, 2.34, 2.79], [4.84, 10.65, 10.75], [6.45, 5.39, 6.83], [3.58, 1.3, 1.34], [9.61, 10.08, 8.57], [2.69, 4.08, 0.28], [5.06, 6.18, 9.39], [5.39, 4.02, 4.81], [8.67, 4.09, 8.97], [9.82, 5.01, 0.99], [2.88, 7.76, 2.62], [9.55, 9.86, 3.36], [1.16, 4.92, 2.33], [2.98, 7.77, 9.85], [5.79, 2.81, 6.97]], "Si": [[7.54, 3.84, 10.13], [5.98, 9.1, 6.18], [9.14, 3.3, 4.67], [5.31, 4.27, 6.41], [8.8, 10.02, 1.98], [5.8, 10.31, 9.44], [4.03, 10.31, 4.42], [1.82, 8.81, 1.98], [6.4, 1.98, 8.26], [2.67, 4.39, 1.81], [7.97, 5.6, 6.15], [3.73, 1.88, 2.88], [8.98, 3.18, 7.65], [2.43, 5.3, 6.83], [1.85, 7.59, 8.74], [6.37, 3.34, 3.65], [0.66, 2.81, 6.32], [9.28, 1.93, 0.88], [6.27, 8.83, 3.29], [3.23, 0.19, 0.16], [8.63, 6.05, 0.72], [7.0, 6.08, 3.16], [4.56, 7.52, 10.06], [0.02, 9.48, 4.32], [4.27, 7.0, 2.21], [10.55, 4.19, 2.15], [10.47, 8.24, 10.84], [3.19, 8.07, 6.15], [8.99, 10.58, 9.93]]}}, "density": {"method": "The volume that VASP's r²SCAN+rVV10 gave after the learned potential's quench.", "known_error": "It was 4% from the measured density (root mean square) in 45 oxide glasses and dense films.", "g_per_cm3": 2.68}, "thermal_conductivity": {"method": "Calculated by the harmonic theory of Allen and Feldman, in r²SCAN+rVV10 without spin, by our plane-wave PAW DFT code. That relaxed the cell's atoms again at its volume, to 0.003 eV/Å, and found its force constants by perturbation theory, at 500 eV and Γ. They were interpolated to 4×4×4 wavevectors, with the long-ranged forces of the Born charges. A mode's diffusivity sums its couplings to the others by the heat flux, and we gave that sum's delta function a Gaussian's standard deviation of 1.5 meV, which is four spacings of the lower half of the modes. The modes have Bose–Einstein statistics, and the structure is frozen at every temperature. Anharmonicity, the long free paths of sound waves, any electrons' heat and a film's interfaces are left out.", "known_error": "It usually reads low, and it failed its check on films. For about 55 bulk oxide glasses at room temperature, it gave a median 0.8 of the measured value, and 0.65 to 1.1 for eight in ten. About a quarter of those were measured as diffusivities, which we multiplied by our own heat capacities. For 19 oxide and nitride films the median was 0.8 too, but that range was 0.5 to 1.6, and it predicted the changes between one laboratory's films no better than assuming none. In–Zn and In–Ga–Zn oxides read 0.45 to 0.75, and no oxide of Hf or Zr could be checked. Other temperatures are nearly unchecked, and the cold values can be much lower still, as Si₃N₄'s was at 100 K.", "at_300_k_w_per_m_k": 0.95, "along_x_y_and_z_at_300_k_w_per_m_k": [1.02, 0.896, 0.937], "by_temperature_w_per_m_k": {"100 K": 0.455, "150 K": 0.648, "200 K": 0.783, "250 K": 0.879, "300 K": 0.95, "400 K": 1.05, "500 K": 1.11, "600 K": 1.15}}, "dielectric_response": {"method": "Perturbation theory in r²SCAN+rVV10 by our DFT code, on a shifted 2×2×2 mesh, with the ions' part from the harmonic modes at Γ. One soft mode can dominate that part in a cell.", "known_error": "These weren't themselves checked against measurements. In 356 oxide cells both constants were a median 2% above those of a method in VASP, whose static constant erred by about 25% against measured oxides. That one was 1.6 to 1.8 times too high for five of nine films with much La or Zr, and only 0.4 to 0.6 of the four highest measured constants, those of Nb₂O₅, SrTa₂O₆, LaLuO₃ and a bismuth borate.", "electronic_dielectric_constant": 2.64, "static_dielectric_constant": 6.77, "mean_born_charges_e": {"Ca": 2.38, "N": -2.02, "O": -1.75, "Si": 3.19}}, "run_times": ["r²SCAN+rVV10 relaxation, perturbation theory with a field and Allen–Feldman sums in our DFT code (97 atoms): 378 s on 16 vCPUs (AMD EPYC)."]}